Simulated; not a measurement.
{"formula": "SrMg2Rh", "space_group": "Cmcm", "property": "plasma frequency and Fermi velocity", "method": {"name": "r²SCAN", "program": "The DFT code and BoltzTraP2 26.3.1", "known_error": "In our tests on 28 metals, its plasma frequencies missed the measured ones by 13% in the median and were mostly too high, most of all in the magnets Fe and FeSn, at 1.7 and 2.6 times the measured."}, "notes": ["BoltzTraP2 interpolated the bands from 1212 irreducible k-points. The sums over the Fermi surface are at 300 K, without spin–orbit coupling. The plasma frequency is Drude's, unscreened. All electrons are taken to have one mean free path λ, which isn't calculated. Correlations that make electrons heavier are left out."], "structure": {"cell": {"a": 4.334, "b": 11.247, "c": 8.034}, "sites": [["Sr", "4c", 0, 0.0522, 0.25], ["Mg", "8f", 0, 0.3283, 0.0632], ["Rh", "4c", 0, 0.7699, 0.25]], "relaxed_in": "r²SCAN", "starting_structure": "a calculated one from the Open Quantum Materials Database"}, "values": {"plasma_frequency_eV": 3.97, "rms_fermi_velocity_1e5_m_per_s": 5.47, "resistivity_times_mean_free_path_1e-16_ohm_m2": 18.9, "lowest_plasma_frequency_eV": 3.27, "highest_plasma_frequency_eV": 4.72, "resistivity_times_mean_free_path_along_best_axis_1e-16_ohm_m2": 15.4, "resistivity_times_mean_free_path_along_worst_axis_1e-16_ohm_m2": 24.1}, "ground_state": {"method": "r²SCAN", "program": "dft", "energy_above_hull_meV_per_atom": 0, "magnetic_order": "none"}, "notes_on_the_results": {"notes": ["The plasma frequency is 4.72 eV along c, 3.78 along a and 3.27 along b, with a root mean square of 3.97. On their own k-mesh, these sums have 0.49 states per eV and atom at the Fermi level.", "The resistivity times λ is 15.4 × 10⁻¹⁶ Ω m² along c, 19.1 along a and 24.1 along b, with a harmonic mean of 18.9."]}, "run_times": {"this_property": ["r²SCAN single point with band energies (8 atoms, 240 k-points, bands at 88 k-points): 17 s on 4 vCPUs (AMD EPYC).", "r²SCAN single point with band energies, 6 runs (8 atoms, 240 k-points): from 9 s (bands at 320 k-points) to 17 s (bands at 1,212 k-points) on 16 vCPUs (AMD EPYC), summing to 80 s.", "BoltzTraP2, band interpolation and Boltzmann transport, 4 runs (8 atoms, 6 bands): from 6 s (88 irreducible k-points) to 9 s (1,212 irreducible k-points) on 4 vCPUs (AMD EPYC), summing to 30 s.", "Together these used 24 vCPU-minutes."]}}